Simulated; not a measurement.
{"material": "amorphous Hf₆₆Zr₃₄ oxynitride with 49% N", "family": "amorphous high-κ oxides", "design": {"base": "Hf", "second": "Zr", "second_percent": 34, "third": null, "third_percent": 0, "fourth": null, "fourth_percent": 0, "nitrogen": 49}, "nominal_atomic_percent": {"Hf": 25.32, "N": 30.2, "O": 31.43, "Zr": 13.04}, "method": "One cell of this glass, which learned potentials quenched from the melt and DFT then relaxed. One cell's values scatter about the glass's. Springs kept the hot anions from pairing. So fast a quench leaves more disorder than a real glass has, and the composition may really crystallise or unmix. VASP then calculated the cells in r²SCAN+rVV10 at one k-point, without spin. A cell counts as relaxed if no force is over 0.15 eV/Å. A learned potential proposes how the ions follow a strain or a field, and directions in which it slides are pinned. That can leave one cell's modulus a fifth too high. The moduli are Voigt's averages, an upper bound. Neighbours are counted within 1.32 times the cation's usual distance to its three nearest anions, and their means are over the cations. The mean bond length averages each kind of bond's median. The formation energy is from the elements' crystals and molecules, whose runs had their own cutoff and k-meshes, with no correction. The electrons' responses are plain r²SCAN's. The spectrum is of independent electrons on a finer mesh, with the empty bands raised by HSE06's shift. Tauc's line is fitted where α is 30,000 to 200,000 per cm, and no gap is given where it ends well below the cells' lowest transitions. The index is at 633 nm, from ε∞ in a finite field, with that spectrum's dispersion.", "check_against_measurements": {"summary": "Against measurements on dense films and bulk glasses of oxides and oxynitrides, this method's mean error, and its root-mean-square error in a change, were: density 1% low and 5% (45 cases); Young's modulus 18% low and 21% (29 cases); index 1% high and 3% (34 cases); dielectric constant κ 3% low and 37% (76 cases); Tauc gap 13% low and 23% (31 cases, and 1 with no value). Over amorphous materials of all sorts, they were 1% high and 2% for 50 bond lengths, and 1% high and 13% for 53 coordination numbers. No formation energy or thermal conductivity was compared.", "properties": {"density": {"bar": "met", "least_change_taken_as_resolved": "12%"}, "Young's modulus": {"bar": "missed, with an error in a change of 21% (23% among films), against a bar of 11% and 64% for predicting no change", "least_change_taken_as_resolved": "26%"}, "refractive index": {"bar": "missed, with an error in a change of 4.1% among films, against a bar of 3.5% and 19% for predicting no change", "least_change_taken_as_resolved": "7%"}, "dielectric constant κ": {"bar": "missed, with an error in a change of 37% (45% among films), against a bar of 15% and 90% for predicting no change", "least_change_taken_as_resolved": "57%"}, "Tauc gap": {"bar": "missed, with an error in a change of 23%, against a bar of 9% and 39% for predicting no change", "least_change_taken_as_resolved": "26%"}, "mean bond length": {"bar": "missed, with an error in a change of 2.7% among films, against a bar of 2% and 22% for predicting no change", "least_change_taken_as_resolved": "4%"}, "mean coordination number": {"bar": "missed, with an error in a change of 13% (15% among films), against a bar of 10% and 69% for predicting no change", "least_change_taken_as_resolved": "17%"}}}, "known_limit": "In the comparison with measurements, five of nine films with much La or Zr had a calculated κ of 1.6 to 1.8 times the measured one, though two of LaLuO₃ had a third too little. So a rise in κ that comes from adding either may not be real.", "atoms_in_the_cell": {"Hf": 26, "N": 30, "O": 33, "Zr": 13}, "density_g_per_cm3": 8.703, "youngs_modulus_gpa": 185.165, "mean_coordination": 6.051, "mean_bond_length_angstrom": 2.156, "formation_energy_ev_per_atom": -2.735, "bulk_modulus_gpa": 147.963, "shear_modulus_gpa": 71.69, "failures": [], "structure_from_the_learned_potential": {"cubic_cell_side_angstrom": 10.873, "positions_angstrom": {"Hf": [[1.86, 7.019, 7.128], [9.273, 2.293, 9.281], [0.004, 2.188, 3.043], [3.929, 6.441, 4.821], [6.451, 1.602, 7.497], [3.635, 9.902, 8.222], [7.084, 4.507, 8.923], [9.502, 7.241, 6.146], [0.89, 6.749, 3.875], [9.838, 10.442, 0.044], [6.313, 9.702, 5.707], [3.164, 1.358, 5.191], [2.719, 3.716, 2.4], [6.616, 6.669, 6.424], [1.301, 1.151, 7.935], [3.246, 9.08, 3.598], [7.913, 0.162, 2.61], [8.442, 7.919, 3.407], [6.588, 0.414, 10.47], [1.53, 7.699, 0.619], [7.214, 3.122, 1.271], [0.177, 9.742, 2.636], [10.029, 4.8, 0.896], [0.894, 4.167, 6.377], [0.774, 9.669, 5.809], [9.219, 2.039, 6.116]], "N": [[4.397, 7.448, 2.904], [8.549, 6.166, 7.808], [2.449, 10.82, 6.54], [0.668, 5.446, 8.093], [7.827, 8.706, 6.696], [8.093, 3.015, 7.713], [2.76, 5.345, 6.314], [0.724, 9.496, 0.452], [1.553, 8.146, 2.547], [5.405, 5.08, 5.443], [3.651, 4.842, 0.929], [8.349, 1.014, 0.71], [7.811, 0.575, 8.821], [10.763, 5.753, 5.411], [0.017, 8.243, 7.393], [5.681, 5.796, 8.084], [10.385, 0.238, 6.635], [4.464, 10.542, 10.135], [5.699, 2.01, 0.573], [2.244, 7.899, 5.196], [3.34, 7.835, 8.243], [8.059, 6.414, 4.834], [5.228, 7.973, 5.642], [3.15, 2.05, 1.139], [10.508, 3.143, 4.924], [2.019, 10.591, 9.13], [0.591, 6.01, 10.778], [10.286, 8.481, 4.399], [9.034, 9.201, 1.707], [5.479, 3.021, 8.643]], "O": [[6.36, 4.447, 2.636], [10.489, 0.651, 9.347], [1.871, 2.158, 3.819], [9.639, 0.621, 3.569], [6.765, 9.287, 10.405], [0.741, 3.83, 1.992], [4.391, 10.8, 4.224], [0.384, 0.776, 1.521], [7.564, 0.758, 5.937], [3.373, 4.75, 9.043], [6.089, 4.57, 10.824], [7.254, 7.017, 2.042], [9.108, 3.515, 2.356], [3.388, 10.206, 1.781], [4.254, 2.717, 3.517], [1.533, 10.415, 4.013], [7.322, 9.512, 3.908], [6.066, 10.429, 1.689], [10.013, 6.084, 2.676], [5.744, 7.162, 0.025], [10.719, 2.766, 7.691], [8.826, 6.183, 10.668], [9.297, 8.812, 9.68], [2.256, 2.383, 9.511], [3.361, 7.805, 0.044], [2.438, 5.418, 3.605], [2.396, 2.677, 6.669], [7.913, 3.362, 5.002], [6.738, 1.798, 3.015], [10.706, 3.373, 10.418], [8.337, 3.674, 10.504], [4.983, 2.356, 5.982], [5.33, 10.695, 7.242]], "Zr": [[9.237, 4.738, 4.207], [5.297, 5.964, 1.685], [4.262, 3.192, 10.505], [6.024, 3.404, 4.411], [9.033, 9.976, 7.81], [10.078, 6.773, 9.019], [4.853, 9.093, 0.616], [4.309, 6.511, 9.454], [4.666, 1.1, 2.206], [1.396, 4.394, 9.662], [7.885, 7.88, 0.333], [4.317, 4.162, 7.114], [2.226, 0.362, 0.136]]}}, "structure_relaxed_by_dft": {"cubic_cell_side_angstrom": 10.893, "positions_angstrom": {"Hf": [[1.868, 7.069, 7.131], [9.344, 2.311, 9.183], [10.885, 2.218, 3.051], [3.994, 6.492, 4.86], [6.498, 1.624, 7.469], [3.656, 9.904, 8.195], [7.071, 4.445, 8.932], [9.544, 7.255, 6.139], [0.939, 6.712, 3.876], [9.872, 10.519, 0.115], [6.345, 9.723, 5.76], [3.192, 1.402, 5.208], [2.724, 3.709, 2.43], [6.653, 6.679, 6.5], [1.32, 1.157, 7.943], [3.264, 9.112, 3.591], [7.86, 0.191, 2.64], [8.424, 7.965, 3.415], [6.598, 0.439, 10.462], [1.547, 7.695, 0.549], [7.229, 3.136, 1.231], [0.218, 9.636, 2.632], [10.114, 4.844, 0.916], [0.901, 4.194, 6.37], [0.763, 9.726, 5.803], [9.15, 1.848, 5.766]], "N": [[4.431, 7.479, 2.931], [8.54, 6.223, 7.844], [2.453, 10.856, 6.52], [0.644, 5.545, 8.046], [7.871, 8.763, 6.742], [8.16, 2.974, 7.615], [2.78, 5.382, 6.342], [0.794, 9.546, 0.435], [1.574, 8.092, 2.506], [5.428, 5.111, 5.485], [3.708, 4.81, 0.987], [8.317, 1.005, 0.748], [7.848, 0.578, 8.812], [10.781, 5.773, 5.396], [0.007, 8.322, 7.391], [5.658, 5.761, 8.107], [10.396, 0.312, 6.684], [4.418, 10.527, 10.166], [5.683, 2.01, 0.566], [2.247, 7.936, 5.196], [3.328, 7.848, 8.296], [8.086, 6.448, 4.857], [5.24, 7.99, 5.744], [3.114, 2.031, 1.16], [10.524, 3.174, 4.957], [2.019, 10.57, 9.079], [0.648, 5.957, 10.736], [10.304, 8.515, 4.401], [9.059, 9.244, 1.751], [5.509, 3.002, 8.654]], "O": [[6.373, 4.469, 2.632], [10.527, 0.647, 9.39], [1.843, 2.146, 3.857], [9.4, 0.921, 3.82], [6.792, 9.336, 10.469], [0.744, 3.854, 2.065], [4.368, 10.842, 4.215], [0.15, 0.685, 1.67], [7.39, 0.764, 5.789], [3.327, 4.728, 9.111], [6.137, 4.583, 10.853], [7.309, 7.038, 2.022], [9.109, 3.558, 2.327], [3.417, 10.194, 1.782], [4.229, 2.722, 3.542], [1.5, 10.413, 3.99], [7.305, 9.531, 3.933], [6.067, 10.464, 1.706], [10.081, 6.106, 2.682], [5.788, 7.175, 10.89], [0.133, 2.972, 7.98], [8.884, 6.164, 10.702], [9.338, 8.828, 9.76], [2.334, 2.307, 9.547], [3.412, 7.755, 0.099], [2.488, 5.408, 3.652], [2.425, 2.706, 6.68], [7.91, 3.385, 4.927], [6.68, 1.821, 3.001], [10.7, 3.337, 10.549], [8.306, 3.561, 10.409], [4.989, 2.391, 5.99], [5.357, 10.728, 7.294]], "Zr": [[9.246, 4.768, 4.194], [5.323, 5.977, 1.672], [4.223, 3.186, 10.543], [6.012, 3.434, 4.394], [9.106, 9.967, 7.898], [10.093, 6.779, 9.024], [4.9, 9.088, 0.627], [4.296, 6.487, 9.47], [4.663, 1.103, 2.226], [1.289, 4.244, 9.527], [7.917, 7.873, 0.303], [4.306, 4.167, 7.122], [2.336, 0.295, 0.064]]}}, "run_times": ["melt and quench on the learned potential PET-MAD-S 1.6 (with VASP's single points, to correct its pressure), 6 runs (99 to 102 atoms): 7,243 to 11,464 s each on 4 vCPUs (AMD EPYC).", "r²SCAN+rVV10 relaxation in VASP, 6 runs (99 to 102 atoms): 587 to 1,143 s each on 16 vCPUs (AMD EPYC, Intel Xeon).", "r²SCAN response to a field in VASP, 4 runs (99 atoms): 1,619 to 6,077 s each on 16 vCPUs (AMD EPYC).", "r²SCAN+rVV10 force constants in VASP, 4 runs (99 atoms): 519 to 939 s each on 16 vCPUs (AMD EPYC, Intel Xeon).", "r²SCAN+rVV10 elastic constants in VASP, 6 runs (99 to 102 atoms): 881 to 2,296 s each on 16 vCPUs (AMD EPYC, Intel Xeon).", "HSE06 levels in VASP, 4 runs (99 atoms): 180 to 306 s each on 16 vCPUs (AMD EPYC, Intel Xeon).", "r²SCAN optical spectrum in VASP, 4 runs (99 atoms): 643 to 970 s each on 16 vCPUs (AMD EPYC)."]}